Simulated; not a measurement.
{"formula": "ThPtSn", "space_group": "F-43m", "property": "elastic stiffness", "method": {"name": "r²SCAN, from the stresses under strains of about 1% with the atoms relaxed, at 0 K", "program": "dft", "known_error": "In our tests of r²SCAN on semiconductors and insulators without moments, the bulk modulus was typically 6% from the measured one (167 crystals), and the shear modulus 4%, mostly too high (57)."}, "notes": ["The constants are the independent ones, in Voigt's notation.", "The first three moduli are a polycrystal's, as Hill's means of Reuss's and Voigt's bounds, and they give the sound speeds and the Debye temperature. The hydrostatic bulk modulus is a single crystal's, in the limit of zero pressure. The minimum conductivity is Cahill's estimate of what vibrations alone would carry in the same solid fully disordered, at high temperature, and isn't the crystal's.", "An elastically stable crystal can still have unstable vibrations.", "The values leave out spin–orbit coupling.", "The remaining notes are on the crystal's structure and ground state.", "In an intermetallic compound, boride, carbide or silicide of a transition metal, the gap in r²SCAN can be too wide as well as too narrow.", "With spin–orbit coupling a gap in r²SCAN is usually too narrow, so it needn't be nearer the real one than the gap without."], "values": {"bulk_modulus_GPa": 117, "shear_modulus_GPa": 45.8, "young_modulus_GPa": 122, "poisson_ratio": 0.33, "elastically_stable": true, "elastic_constants_GPa": {"C11": 197, "C12": 76.7, "C44": 38.1}, "density_g_per_cm3": 11.5, "hydrostatic_bulk_modulus_GPa": 117, "bulk_modulus_bounds_GPa": [117, 117], "shear_modulus_bounds_GPa": [44.6, 47.0], "universal_anisotropy_index": 0.26, "bulk_over_shear_modulus": 2.55, "young_moduli_along_x_y_z_GPa": [154, 154, 154], "linear_compressibilities_along_x_y_z_per_TPa": [2.85, 2.85, 2.85], "longitudinal_sound_speed_km_per_s": 3.93, "transverse_sound_speed_km_per_s": 1.99, "mean_sound_speed_km_per_s": 2.23, "debye_temperature_K": 224, "minimum_lattice_thermal_conductivity_W_per_m_K": 0.5}, "structure": {"cell": {"a": 6.797}, "sites": [["Th", "4a", 0, 0, 0], ["Pt", "4c", 0.25, 0.25, 0.25], ["Sn", "4b", 0.5, 0.5, 0.5]], "relaxed_in": "r²SCAN", "starting_structure": "a calculated one from the Materials Project"}, "ground_state": {"method": "r²SCAN", "program": "dft", "energy_above_hull_meV_per_atom": 0, "magnetic_order": "none"}, "run_times": {"this_property": ["r²SCAN relaxation in a fixed cell for the elastic constants, 2 runs (3 atoms, 9×9×9 k-mesh): 16 s (3 steps) and 32 s (4 steps) on 4 vCPUs (AMD EPYC)."]}}